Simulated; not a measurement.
{"formula": "VCl3·6H2O", "space_group": "P2_1/c", "property": "electric field gradients and quadrupole couplings", "method": {"name": "r²SCAN+U+rVV10 (U = 1 eV on V)", "program": "dft", "known_error": "In our tests on 74 crystals, none a known magnet or with a U, 83 quadrupole couplings lay typically 10% from the measured ones, but small ones can be far off, and in four salts with nearly degenerate d orbitals Fe's Mössbauer splittings were mostly 1.6 to 3 times too large."}, "notes": ["The gradients are for atoms at rest. Vzz is the tensor's principal value of largest size. A coupling is the size of eQVzz/h, for the isotope's tabulated quadrupole moment Q (Stone, IAEA, INDC(NDS)-0833, 2021). A site's number counts its element's sites in the structure's order.", "The gradients are those of the magnetic state, whose order, uneven filling of the orbitals or slight distortion can give a site a gradient or an asymmetry that the structure's symmetry forbids. Where it makes a site's atoms differ, the largest is given. An NQR line leaves out the hyperfine field of that order, which would split it.", "Our tests had no ²H. Where water or a CH₃, NH₃ or NH₄ group turns, a measured coupling is an average, and can be far smaller.", "The remaining notes are on the crystal's structure and ground state.", "In our tests on oxides, the gap in r²SCAN with a U missed measured ones by 0.5 eV on average, and was about as often too wide as too narrow.", "r²SCAN+U+rVV10 can choose the wrong magnetic order, or give one to a crystal that really has none."], "caution": "Some of these results are doubtful; see the notes after them.", "structure": {"cell": {"a": 6.44, "b": 6.236, "c": 11.555, "beta": 97.56}, "sites": [["V", "2a", 0, 0, 0], ["O", "4e", 0.0869, 0.2266, 0.4299], ["O", "4e", 0.1782, 0.6626, 0.4012], ["O", "4e", 0.2055, 0.4995, 0.1972], ["H", "4e", 0.0112, 0.6291, 0.1185], ["H", "4e", 0.1989, 0.6018, 0.3233], ["H", "4e", 0.208, 0.1579, 0.6944], ["H", "4e", 0.2242, 0.1579, 0.4505], ["H", "4e", 0.3052, 0.7388, 0.4343], ["H", "4e", 0.3307, 0.5416, 0.1638], ["Cl", "2d", 0.5, 0, 0.5], ["Cl", "4e", 0.2835, 0.014, 0.1555]], "relaxed_in": "r²SCAN+U+rVV10 (U = 1 eV on V)", "starting_structure": "a calculated one from the Materials Project"}, "values": {"sites": {"V": {"Vzz_1e21_V_per_m2": -6.47, "asymmetry": 0.88, "isotope": "51V", "quadrupole_coupling_size_MHz": 8.13, "highest_NQR_line_MHz": 1.6}, "O1": {"Vzz_1e21_V_per_m2": -13.6, "asymmetry": 0.58, "isotope": "17O", "quadrupole_coupling_size_MHz": 8.4, "highest_NQR_line_MHz": 2.38}, "O2": {"Vzz_1e21_V_per_m2": -12.9, "asymmetry": 0.63, "isotope": "17O", "quadrupole_coupling_size_MHz": 7.96, "highest_NQR_line_MHz": 2.24}, "O3": {"Vzz_1e21_V_per_m2": -12.9, "asymmetry": 0.8, "isotope": "17O", "quadrupole_coupling_size_MHz": 8.0, "highest_NQR_line_MHz": 2.19}, "H1": {"Vzz_1e21_V_per_m2": 2.84, "asymmetry": 0.16, "isotope": "2H", "quadrupole_coupling_size_MHz": 0.196, "highest_NQR_line_MHz": 0.155}, "H2": {"Vzz_1e21_V_per_m2": 2.62, "asymmetry": 0.17, "isotope": "2H", "quadrupole_coupling_size_MHz": 0.181, "highest_NQR_line_MHz": 0.143}, "H3": {"Vzz_1e21_V_per_m2": 3.49, "asymmetry": 0.11, "isotope": "2H", "quadrupole_coupling_size_MHz": 0.241, "highest_NQR_line_MHz": 0.187}, "H4": {"Vzz_1e21_V_per_m2": 3.4, "asymmetry": 0.13, "isotope": "2H", "quadrupole_coupling_size_MHz": 0.235, "highest_NQR_line_MHz": 0.184}, "H5": {"Vzz_1e21_V_per_m2": 3.56, "asymmetry": 0.12, "isotope": "2H", "quadrupole_coupling_size_MHz": 0.246, "highest_NQR_line_MHz": 0.192}, "H6": {"Vzz_1e21_V_per_m2": 3.8, "asymmetry": 0.1, "isotope": "2H", "quadrupole_coupling_size_MHz": 0.263, "highest_NQR_line_MHz": 0.204}, "Cl1": {"Vzz_1e21_V_per_m2": -2.33, "asymmetry": 0.85, "Vzz_axis": "at 88° to the line to its nearest atom, an H", "isotope": "35Cl", "quadrupole_coupling_size_MHz": 4.61, "highest_NQR_line_MHz": 2.57}, "Cl2": {"Vzz_1e21_V_per_m2": 8.08, "asymmetry": 0.55, "Vzz_axis": "towards a neighbouring V", "isotope": "35Cl", "quadrupole_coupling_size_MHz": 16.0, "highest_NQR_line_MHz": 8.38}}}, "ground_state": {"method": "r²SCAN+U+rVV10", "program": "dft", "energy_above_hull_meV_per_atom": 0, "magnetic_order": "ferromagnetic", "kind_of_order_is_decided_in_this_method": false}, "notes_on_the_results": {"notes": ["By Löwdin's projections, Cl1's p orbital along the axis of Vzz holds 1.90 electrons, and the two across it 1.84 each on average; Cl2's p orbital along the axis of Vzz holds 1.77 electrons, and the two across it 1.92 each on average. These counts move charge from anions to cations, so they compare only between sites with like neighbours, and to about 0.03 electron. In our tests an imbalance of under 0.2 electron followed the gradient poorly.", "Where the asymmetry is near 1, Vzz's sign and axis say little.", "The remaining notes are on the crystal's structure and ground state.", "The magnetic order is undecided, since the lowest states are too close to rank with confidence.", "The gap depends on the order: in r²SCAN+U+rVV10 and on the same k-points, another state, with opposed spins and no net moment, has a gap that is 0.07 eV wider.", "The electrons with a U may settle in several states, and this is the lowest that a search found in this cell."]}, "run_times": {"this_property": ["r²SCAN+U+rVV10 single point with electric field gradients (44 atoms, 96 k-points, spin-polarised): 61 s on 16 vCPUs (AMD EPYC).", "r²SCAN+U+rVV10 single point (44 atoms, 96 k-points, spin-polarised): 73 s on 16 vCPUs (AMD EPYC).", "Together these used 36 vCPU-minutes."]}}